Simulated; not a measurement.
{"formula": "SrAg8Ga4", "space_group": "I4/mmm", "property": "optical response and colour of a metal", "method": {"name": "r²SCAN", "program": "dft", "known_error": "In our tests on 21 metals, its reflectance near 633 nm missed the measured one by 4 percentage points in the median, but by 19 to 28 in copper, TiN and AuAl₂, and in an earlier test by 38 in VN."}, "notes": ["The spectrum is that of independent particles, without local fields or spin–orbit coupling. The free electrons' damping isn't calculated, but taken as 0.1 eV. The transitions between bands are smeared by 0.1 eV, and their lifetimes, which would smooth peaks and dips, are left out.", "A reflectance is a flat surface's at normal incidence, and the colour is that of its mirror reflection in daylight. They and ε are means over polarisations. The film is free-standing and has that mean ε, and the sunlight is AM1.5G. The sphere is far smaller than the wavelength, and a value for a range is a mean over photon energy.", "r²SCAN puts the filled d bands of Ag too high, so any transitions from them begin too low, in a true metal by some tenths of an eV.", "The lowest plasmon is taken as the first energy at which ε₁ rises through zero with an ε₂ under 2, or under 5 if that zero is sharp. The strongest peak of energy loss can lie far higher. Over 8 eV ε₁ often grazes zero, so the plasmon can be many eV wide, and another zero could have counted. Its energy hasn't been tested against measurement."], "structure": {"cell": {"a": 9.472, "c": 5.287}, "sites": [["Sr", "2a", 0, 0, 0], ["Ag", "8i", 0.3517, 0, 0], ["Ag", "8j", 0.2799, 0.5, 0], ["Ga", "8f", 0.25, 0.25, 0.25]], "relaxed_in": "r²SCAN", "starting_structure": "a calculated one from the Alexandria database"}, "values": {"unscreened_plasma_energy_of_free_electrons_eV": 5.39, "least_unscreened_plasma_energy_over_polarisations_eV": 4.88, "polarisation_of_plasmon_and_onset": "along c", "lowest_plasmon_eV": 8.65, "interband_onset_eV": null, "reflectance_percent": {"450 nm": 71, "550 nm": 74, "633 nm": 74, "650 nm": 74}, "permittivity_at_633_nm": {"ε1": -18, "ε2": 20}, "interband_ε2": {"0.5 eV": 83, "0.75 eV": 45, "1 eV": 46, "1.25 eV": 36, "1.5 eV": 30, "2 eV": 19, "3 eV": 6.8, "5 eV": 4.1}, "plasmonic_quality_−ε1/ε2_at_633_nm": 0.89, "colour_CIELAB": {"L*": 89, "a*": 0, "b*": 2, "C*": 2}, "sunlight_absorbed_by_an_opaque_piece_percent": 26, "daylight_through_a_10_nm_film_percent": 23, "width_of_hyperbolic_range_eV": 0.0, "absorption_of_a_small_sphere_in_water_um2_per_um3": {"400 to 700 nm": 15, "700 to 1350 nm": 3.4}, "mean_interband_ε2_from_800_to_2500_nm": 43}, "ground_state": {"method": "r²SCAN", "program": "dft", "energy_above_hull_meV_per_atom": 49, "magnetic_order": "none"}, "notes_on_the_results": {"notes": ["The free electrons' plasma energy is 5.39 eV (4.9 across c and 6.3 along c). The plasmon is given for light polarised along c, where the crystal conducts best. With the transitions between bands, the lowest plasmon lies at 8.65 eV, where that polarisation's ε₁ rises through zero and ε₂, with the free electrons' part, is 1.9.", "For light polarised along c, the ε₂ of the transitions between bands is already over 1 at 0.3 eV, the lowest energy that is looked at, so no onset is given. A clear window, in which it stays under 1 just above the plasmon, is looked for only where the plasmon lies under 5 eV.", "At 633 nm, by axis, ε is −15 + 22i across c and −24 + 16i along c. Depending on the polarisation, it reflects 70% across c and 81% along c, a contrast of 11 points.", "The absorption of a small sphere of it in water has no strong, clear peak between 0.5 and 5 eV, but rises to 98 μm² per μm³ by 5 eV. The sphere's plasmon needs ε₁ near −3.5 and a small ε₂."]}, "run_times": {"this_property": ["r²SCAN single point with independent-particle optics (13 atoms, 256 k-points, 128-point k-mesh for the optics, 184 bands, k·p interpolation between the k-points): 3.4 min on 4 vCPUs (Intel Xeon)."]}}